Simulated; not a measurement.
{"film": "amorphous Si₂N₂O", "guest": "Mn", "charge": "+1", "method": "Plane-wave PAW DFT in our DFT code, at Γ, in fixed periodic cells with one added atom of the guest. Many starts were proposed by a learned potential, and r²SCAN found every structure here, with a cutoff of 330 eV, coarse grids and a held total spin. Energies are single points at those structures, with a free spin and the program's search for lower electronic states, in r²SCAN, r²SCAN+rVV10 and PBEsol at 570 eV, and in HSE06 and DD-PBE0 at 510 eV. (The cutoffs are smooth, and the program's warnings quote their upper ends, 10% higher.) Another method may prefer another site, spin or path than r²SCAN's. DD-PBE0 is PBE0 with 1/ε∞ of exact exchange, here 0.3. A full shell with a wide gap was tested for a magnetic state only in r²SCAN. There is no spin–orbit coupling, and no thermal or zero-point term. A cell's highest filled and lowest empty Kohn–Sham levels are given where they lie at the guest, shifted for its images, which can put them outside the gap.", "cells": "The film is modelled by 6 periodic cells, with no surface, which were chosen from 32 for a low energy, a wide gap and few dangling bonds. First the learned potential PET-MAD-S 1.6 quenched 1 from the melt at a median rate of about 60 K/ps, with springs to keep hot anions from pairing; learned NEP potentials quenched 5 from the melt at a median rate of about 4 K/ps and a chosen density, with springs against gas molecules, and the learned PET-MAD-S 1.6 annealed those. r²SCAN, in an earlier build of our DFT code, then aged each by keeping whichever of over 100 local disturbances lowered it, and r²SCAN+rVV10 relaxed it to zero stress. This record uses 3 of them.", "check_against_measurements": "This film and charge haven't been checked. In the method's main check, which it missed, singly charged ions' barriers in SiO₂ and As₂Se₃ were about a quarter too low. Six looser comparisons were from 56% too low to 31% too high, and four disputed or doubtful measurements were missed by factors of 2 to 9.", "known_errors": "Cells' barriers scatter by a median 21% of their mean. A missed chain leaves a barrier too high, and a missed site too low. Searched twice as hard from another seed, 11 barriers under 2.8 eV moved by a mean of 7% (37% at worst). Higher ones are usually too high: 11 moved by a mean of 12% (39% at worst), mostly downwards. The RPA, at r²SCAN's structures, differed from 113 full shells' barriers by a mean of 4%, and VASP's r²SCAN from 14 barriers by 1%. In cells four times as large, 9 barriers at charge +1 moved by a mean of 1.4%, and 3 other saddles weren't found again. Real films have rarer and deeper traps, and other defects, than a few small cells do.", "film_alone": {"atoms_in_a_cell": {"N": 44, "O": 22, "Si": 44}, "density_g_per_cm3": 2.84, "r²SCAN_permittivity_at_Γ_as_a_median_of_three_cells": {"static": 6.3, "optical": 3.3}, "gap_at_Γ_eV": {"r²SCAN": 3.74, "r²SCAN+rVV10": 3.68, "PBEsol": 3.19, "HSE06": 4.68, "DD-PBE0": 5.89}, "flaws_summed_over_these_cells": {"O with 3 bonds": 1, "Si with 5 bonds": 1, "N with 4 bonds": 1, "N with 2 bonds": 1}}, "definitions": "A cell's barrier is the highest top on the lowest chain of hops found that takes the guest from its lowest site to a site at least 10 Å away, and counts from the lowest site. The search, in r²SCAN, pulled the guest from the low sites in many directions, ran elastic bands between some of them, converged the saddles that mattered, and relaxed to both sides of each. The other methods were run only at the first site and r²SCAN's one or two highest tops, so they can miss their own highest. It's that atom's own barrier, with no field and no other defect. The charge is the whole cell's, and the barrier has no correction for its images. The film's strain energy is that of its atoms as they stand, with the guest taken away, over the untouched film. Its lasting change compares the last site with the first, each emptied and relaxed. Two of the film's atoms count as bonded up to 0.33 Å over their covalent radii's sum, unless both are Si, Ge, B or P and they share two or more N, O or C neighbours. A bond is listed as broken or made only if their distance also changes by over 0.5 Å, and a metal's contacts with metals, Si or Ge aren't listed.", "this_charge's_mean_energy_over_the_stablest_at_mid-gap_eV": {"r²SCAN": 0.55, "HSE06": 0.51}, "methods_spread_percent_of_r²SCAN's": 11, "methods_agree_on_the_cells'_order": false, "rates": {"about": "log₁₀ of the rate a second of such a move, from each method's mean barrier, with an assumed prefactor of 10¹³ a second, no field, and the film and the charge unchanged. An error of 0.2 eV is 1.5 powers of ten at 400 °C.", "100 °C": {"r²SCAN": -14.6, "r²SCAN+rVV10": -14.8, "PBEsol": -11.9, "HSE06": -13.5, "DD-PBE0": -13.6, "r²SCAN's_slowest_and_fastest_cells": [-17.0, -13.0]}, "400 °C": {"r²SCAN": -2.3, "r²SCAN+rVV10": -2.4, "PBEsol": -0.8, "HSE06": -1.7, "DD-PBE0": -1.7, "r²SCAN's_slowest_and_fastest_cells": [-3.6, -1.4]}}, "by_cell": {"cell 1": {"search": "152 pulls and 9 bands met 47 sites and 11 converged saddles, in 5,126 force calls, of which the last 3,894 gained little or nothing.", "r²SCAN": {"lowest_site": {"film's_bonds_changed": {"broken": {"Si–O": 1}}, "neighbours_Å": "O 1.85, N 2.02, O 2.36", "guest's_Bader_charge_e": 1.32, "cell's_moment_μB": 4.0, "guest's_Hirshfeld_moment_μB": 4.14, "highest_filled_level": {"over_the_film's_valence_edge_eV": -0.01, "share_on_the_guest": 0.24}, "lowest_empty_level": {"over_the_film's_valence_edge_eV": 2.82, "share_on_the_guest": 0.84}, "film's_strain_energy_eV": 3.19, "atoms_within_3.6_Å_of_the_guest_xyz": "O 1.43 1.12 0.35; N -2.01 -0.22 -0.10; O 0.24 -2.14 0.95; Si -1.94 1.52 -0.12; O -0.38 1.82 2.14; Si 1.01 2.28 1.38; N -0.99 -2.27 -1.50; Si -2.25 -1.07 -1.65; Si -0.97 -3.01 0.15; N -1.58 -0.12 -2.87; O 1.01 2.53 -2.05; O 1.72 -1.87 -2.39; Si -3.28 -1.24 0.53"}, "highest_top": {"distance_from_the_lowest_site_Å": 8.5, "film's_bonds_changed_since_then": {"made": {"Si–O": 1}}, "guest's_Bader_charge_e": 1.08, "cell's_moment_μB": 4.0, "guest's_Hirshfeld_moment_μB": 3.91, "highest_filled_level": {"over_the_film's_valence_edge_eV": 1.27, "share_on_the_guest": 0.45}, "lowest_empty_level": {"over_the_film's_valence_edge_eV": 2.7, "share_on_the_guest": 0.54}, "film's_strain_energy_eV": 1.26, "atoms_within_3.6_Å_of_the_guest_xyz": "O 1.19 0.40 -1.65; N -1.48 0.12 1.63; O -1.32 1.66 -0.66; N 1.78 -1.46 0.24; N 0.28 1.90 1.46; Si 0.07 0.13 2.43; Si -1.37 1.79 1.03; Si 2.05 -1.00 -1.38; Si 0.55 -2.44 0.92; N -0.45 -2.56 -0.65; N 0.35 -1.65 2.53; Si 1.69 2.86 1.11; O 2.82 2.08 0.16; Si 1.29 1.25 -3.03; Si -2.75 -1.04 1.95; O -2.70 -2.15 0.75"}, "hops": [{"top_eV": 1.42, "top_is": "the highest point of a pull or a band, as no saddle converged", "neighbours_at_the_top_Å": "O 2.08, N 2.15, O 2.17, Si 2.39", "next_site_eV": 0.59, "neighbours_there_Å": "N 1.95, N 2.06, O 2.21, Si 2.35", "guest_moves_Å": 5.4, "film's_largest_move_Å": 1.6, "lesser_sites_passed": 1}, {"top_eV": 1.42, "neighbours_at_the_top_Å": "O 2.09, N 2.15, O 2.17, Si 2.39", "next_site_eV": 0.85, "neighbours_there_Å": "O 2.16, O 2.22, O 2.25", "guest_moves_Å": 3.5, "film's_largest_move_Å": 0.4}, {"top_eV": 1.75, "neighbours_at_the_top_Å": "O 1.88, O 1.98, N 2.40, N 2.67", "next_site_eV": 0.77, "neighbours_there_Å": "N 2.12, O 2.19, N 2.25, N 2.35, O 2.37", "guest_moves_Å": 3.6, "film's_largest_move_Å": 0.6, "lesser_sites_passed": 3}, {"top_eV": 1.82, "neighbours_at_the_top_Å": "N 1.91, N 2.13, Si 2.24, O 2.28, N 2.40, Si 2.45, N 2.47", "next_site_eV": 0.86, "neighbours_there_Å": "N 1.94, N 2.10, O 2.24, Si 2.34, O 2.38, N 2.47", "guest_moves_Å": 3.9, "film's_largest_move_Å": 0.4}, {"top_eV": 1.98, "next_site_eV": 0.85, "neighbours_there_Å": "N 2.01, N 2.23, O 2.33, O 2.37, Si 2.39, O 2.60", "guest_moves_Å": 2.7, "film's_largest_move_Å": 0.5}, {"top_eV": 1.62, "neighbours_at_the_top_Å": "O 2.14, O 2.34, O 2.51, N 2.61", "next_site_eV": 0.72, "neighbours_there_Å": "O 1.99, O 2.06, N 2.28", "guest_moves_Å": 3.3, "film's_largest_move_Å": 0.4, "lesser_sites_passed": 1}], "film's_bonds_changed_at_the_end": {"made": {"Si–O": 1}}, "lasting_change_in_the_film_eV": -1.31}}, "cell 2": {"search": "5 paths that a learned potential proposed, 355 pulls (65 of them drawing together atoms of the film that had lost a bond) and 11 bands met 104 sites and 55 converged saddles, in 13,229 force calls, of which the last 4,112 gained little or nothing.", "r²SCAN": {"lowest_site": {"film's_bonds_changed": {"broken": {"Si–N": 1, "Si–O": 2}, "made": {"Si–Si": 1}}, "neighbours_Å": "O 1.82, O 1.86, N 1.87", "cell's_moment_μB": 4.0, "guest's_Hirshfeld_moment_μB": 3.76, "lowest_empty_level": {"over_the_film's_valence_edge_eV": 1.06, "share_on_the_guest": 0.5}, "film's_strain_energy_eV": 6.32, "atoms_within_3.6_Å_of_the_guest_xyz": "O -0.24 -0.65 1.68; O -0.08 0.50 -1.79; N 1.85 -0.22 -0.16; O 0.51 -2.02 -2.09; Si 0.45 -0.58 -2.88; Si 2.54 0.54 -1.53; N -2.83 0.87 -0.70; Si 2.91 -0.84 1.04; Si -0.53 -2.02 2.53; O 2.59 -0.04 2.40; N -1.26 3.30 0.10; N 2.32 2.31 -1.42"}, "highest_top": {"distance_from_the_lowest_site_Å": 9.2, "film's_bonds_changed_since_then": {"broken": {"Si–O": 1, "Si–Si": 1}, "made": {"Si–N": 1, "Si–O": 2}}, "neighbours_Å": "O 2.04, N 2.12, Si 2.27, N 2.50", "guest's_Bader_charge_e": 0.91, "cell's_moment_μB": 4.0, "guest's_Hirshfeld_moment_μB": 3.88, "highest_filled_level": {"over_the_film's_valence_edge_eV": 1.29, "share_on_the_guest": 0.58}, "lowest_empty_level": {"over_the_film's_valence_edge_eV": 2.96, "share_on_the_guest": 0.72}, "film's_strain_energy_eV": 0.47, "atoms_within_3.6_Å_of_the_guest_xyz": "O -1.90 0.62 -0.41; N 1.63 -1.26 0.48; Si 1.22 -1.34 -1.37; N 0.06 -0.47 -2.46; O 2.25 1.33 0.76; N -0.97 1.65 1.99; Si -1.84 2.02 0.56; Si 2.56 -0.15 1.38; N 0.62 -2.94 -0.95; Si 1.17 -2.96 0.74; O -1.15 3.18 -0.31; Si -1.46 -0.26 -3.09; N 2.46 -0.71 -2.47; Si -3.35 0.14 -1.23; O 0.08 -3.01 1.92"}, "hops": [{"top_eV": 1.68, "neighbours_at_the_top_Å": "O 1.93, N 2.18, N 2.21, O 2.42", "next_site_eV": 0.45, "neighbours_there_Å": "O 1.89, N 2.14, N 2.21, O 2.44, O 2.45", "guest_moves_Å": 2.3, "film's_largest_move_Å": 1.1, "lesser_sites_passed": 3}, {"top_eV": 1.63, "neighbours_at_the_top_Å": "O 2.01, N 2.10, N 2.17, O 2.33", "next_site_eV": 0.97, "neighbours_there_Å": "O 2.09, N 2.15, N 2.21, O 2.56", "guest_moves_Å": 0.5, "film's_largest_move_Å": 1.4, "lesser_sites_passed": 1}, {"top_eV": 2.0, "top_is": "the highest point of a pull or a band, as no saddle converged", "neighbours_at_the_top_Å": "O 2.15, O 2.21, N 2.40", "next_site_eV": 1.17, "neighbours_there_Å": "N 2.06, O 2.19, O 2.30, O 2.60", "guest_moves_Å": 3.2, "film's_largest_move_Å": 0.3}, {"top_eV": 1.8, "neighbours_at_the_top_Å": "O 2.15, N 2.61", "next_site_eV": 1.09, "neighbours_there_Å": "O 2.09, O 2.28, N 2.58", "guest_moves_Å": 3.6, "film's_largest_move_Å": 0.3}, {"top_eV": 2.21, "neighbours_at_the_top_Å": "N 2.05, O 2.29, O 2.38, N 2.41, O 2.48, Si 2.49", "next_site_eV": 0.41, "neighbours_there_Å": "N 1.98, N 2.31, O 2.33, O 2.36, Si 2.40", "guest_moves_Å": 4.4, "film's_largest_move_Å": 0.5}, {"neighbours_at_the_top_Å": "O 2.04, N 2.12, Si 2.27, N 2.50", "next_site_eV": 1.71, "neighbours_there_Å": "O 2.24, N 2.38, N 2.62, Si 2.78", "guest_moves_Å": 7.3, "film's_largest_move_Å": 0.5, "lesser_sites_passed": 7}], "film's_bonds_changed_at_the_end": {"broken": {"Si–O": 1, "Si–Si": 1}, "made": {"Si–N": 1, "Si–O": 2}}, "lasting_change_in_the_film_eV": -0.26}}, "cell 3": {"search": "7 paths that a learned potential proposed, 495 pulls (54 of them drawing together atoms of the film that had lost a bond) and 18 bands met 105 sites and 41 converged saddles, in 12,187 force calls, of which the last 3,676 gained little or nothing.", "r²SCAN": {"lowest_site": {"film's_bonds_changed": {"broken": {"Si–N": 3}, "made": {"Si–N": 2}}, "neighbours_Å": "N 2.04, N 2.20, N 2.26, Si 2.53", "guest's_Bader_charge_e": 1.17, "cell's_moment_μB": 4.0, "guest's_Hirshfeld_moment_μB": 4.05, "lowest_empty_level": {"over_the_film's_valence_edge_eV": 1.16, "share_on_the_guest": 0.31}, "film's_strain_energy_eV": 2.67, "atoms_within_3.6_Å_of_the_guest_xyz": "N 0.84 1.81 -0.42; N 1.02 -0.93 -1.71; N -0.86 0.59 2.01; Si 1.30 -1.92 1.00; N -2.68 0.25 -0.20; Si -2.52 0.63 1.53; N -1.04 1.13 -2.60; Si 2.48 1.81 -0.07; Si 0.32 0.09 -3.06; Si -2.31 1.53 -1.37; Si 2.76 -0.86 -1.12; N 2.84 -1.25 0.58; Si -0.03 3.15 0.13; N 0.61 -1.83 2.57; O 2.64 1.29 1.51; Si -0.15 -0.45 3.28; N -1.71 2.91 -0.40; N 3.17 0.79 -1.38; Si 0.54 -2.34 -2.68"}, "highest_top": {"distance_from_the_lowest_site_Å": 8.9, "film's_bonds_changed_since_then": {"broken": {"Si–N": 2}, "made": {"Si–N": 2}}, "neighbours_Å": "O 2.11, O 2.15, O 2.18, Si 2.26, N 2.62", "guest's_Bader_charge_e": 1.07, "cell's_moment_μB": 4.0, "guest's_Hirshfeld_moment_μB": 3.97, "highest_filled_level": {"over_the_film's_valence_edge_eV": -0.34, "share_on_the_guest": 0.39}, "lowest_empty_level": {"over_the_film's_valence_edge_eV": 2.07, "share_on_the_guest": 0.77}, "film's_strain_energy_eV": 1.28, "atoms_within_3.6_Å_of_the_guest_xyz": "O 1.54 -1.31 0.63; O -1.79 0.76 -0.91; O 1.11 1.05 1.56; Si -1.46 1.67 0.44; N -2.16 -0.30 1.46; N -0.28 2.70 -0.29; Si 2.10 -0.24 1.81; Si 1.32 2.41 0.48; Si -2.12 -0.51 -1.87; N -0.63 -0.96 -2.64; Si 0.70 -2.75 0.69; O -0.39 -2.33 1.80; N 2.38 1.81 -0.59; O -2.60 -1.72 -0.96; N 0.04 -3.20 -0.88; Si -1.95 -1.88 1.93; Si 0.22 -2.50 -2.48; O 0.73 2.10 -2.76"}, "hops": [{"top_eV": 1.9, "neighbours_at_the_top_Å": "N 1.91, N 2.24, Si 2.38", "next_site_eV": 0.45, "neighbours_there_Å": "N 1.90, N 1.98, Si 2.40", "guest_moves_Å": 2.8, "film's_largest_move_Å": 1.5, "lesser_sites_passed": 5}, {"top_eV": 1.24, "neighbours_at_the_top_Å": "N 2.00, N 2.07, Si 2.32, N 2.32, N 2.37", "next_site_eV": 0.53, "neighbours_there_Å": "N 1.94, N 2.27, N 2.31, O 2.41, Si 2.56", "guest_moves_Å": 1.6, "film's_largest_move_Å": 1.4, "lesser_sites_passed": 1}, {"top_eV": 1.69, "neighbours_at_the_top_Å": "N 1.91, O 2.13, N 2.17, Si 2.25, N 2.31", "next_site_eV": 0.79, "guest_moves_Å": 3.9, "film's_largest_move_Å": 0.4, "lesser_sites_passed": 1}, {"top_eV": 1.92, "neighbours_at_the_top_Å": "O 2.11, O 2.15, O 2.18, Si 2.26, N 2.62", "next_site_eV": 0.5, "neighbours_there_Å": "O 1.94, N 1.95, O 2.18, Si 2.32, O 2.32", "guest_moves_Å": 2.9, "film's_largest_move_Å": 0.5}, {"top_eV": 1.6, "neighbours_at_the_top_Å": "O 1.96, N 1.97, O 2.11, O 2.27, Si 2.34", "next_site_eV": 0.46, "neighbours_there_Å": "O 1.95, N 2.03, O 2.10, O 2.23, Si 2.38", "guest_moves_Å": 0.2, "film's_largest_move_Å": 1.4}, {"top_eV": 1.85, "neighbours_at_the_top_Å": "N 1.95, O 1.97, O 2.10, O 2.51", "next_site_eV": 1.4, "neighbours_there_Å": "N 2.09, O 2.17, O 2.32, O 2.36", "guest_moves_Å": 3.0, "film's_largest_move_Å": 0.3}], "film's_bonds_changed_at_the_end": {"broken": {"Si–N": 3}, "made": {"Si–N": 4}}, "lasting_change_in_the_film_eV": 0.66}}}, "doubts": ["Some of these results are doubtful; see the notes after them."], "notes_on_the_results": {"doubts": ["At the lowest site in cell 2, the guest binds to or undoes a flaw of the cell's own (Si with 5 bonds), which may hold some of the charge, and may be rarer in a real film.", "At the lowest site in cell 3, the guest binds to or undoes a flaw of the cell's own (N with 2 bonds), which may hold some of the charge, and may be rarer in a real film.", "In cell 3 the guest leaves the film damaged, so a lower way probably exists, which may be a collective one."]}, "run_times": ["further relaxations at one charge, in r²SCAN at the searches' cutoff, in our DFT code, 3 runs (111 atoms): 108 to 142 s each on one H100.", "a stretch of the search for hops, in r²SCAN at the searches' cutoff, in our DFT code, 5 runs (111 atoms): 599 to 1,880 s each on one H100.", "bands that could complete a lower chain, in r²SCAN at the searches' cutoff, in our DFT code (111 atoms): 24 s on one H100.", "single points in r²SCAN, with the search for lower states, in our DFT code, 12 runs (110 to 111 atoms): 54 to 729 s each on 8 vCPUs (AMD EPYC 9755).", "single points in r²SCAN, then r²SCAN+rVV10, then PBEsol, with the search for lower states, in our DFT code, 9 runs (111 atoms): 167 to 255 s each on 8 vCPUs (AMD EPYC 9755).", "single points in HSE06, then DD-PBE0, with the search for lower states, in our DFT code, 9 runs (111 atoms): 27 to 43 s each on one H100.", "relaxations of the film with the guest taken out, in r²SCAN at the searches' cutoff, in our DFT code, 3 runs (110 atoms): 132 to 189 s each on 4 vCPUs (AMD EPYC 9755).", "searches for saddles and their ends with a learned potential, and not DFT, 4 runs (111 atoms): 237 to 310 s each on one shared H100.", "saddles from proposed paths, in r²SCAN at the searches' cutoff, in our DFT code, 2 runs (111 atoms): 155 to 169 s each on one H100."]}